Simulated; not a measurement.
{"formula": "VSbO2F6", "space_group": "P-1", "property": "spin–orbit splittings at the band edges", "method": {"name": "r²SCAN with spin–orbit coupling", "program": "dft", "known_error": "In our tests on 11 semiconductors with no atom heavier than tellurium, r²SCAN's split-off energies were typically 5% under the measured ones (in Carrier and Wei, arXiv:cond-mat/0403409), while its gaps are usually too narrow, and its spin splittings have had only one test against measurement (Sakano et al., arXiv:1205.3005)."}, "notes": ["The bands, and so the gap, were made self-consistent with spin–orbit coupling, with no atom moved.", "The crystal has an inversion, which with time reversal keeps every level twofold, so no band's spins are split.", "Coordinates of k are in the reciprocal axes of the conventional cell.", "The remaining notes are on the crystal's structure and ground state.", "In our tests on thirteen oxides of pentavalent V, the gap in r²SCAN was from 13% narrower than the measured one to 30% wider, and more often wider."], "caution": "The crystal's structure or ground state is in some doubt; see the notes after the results.", "values": {"r²SCAN_gap_without_the_coupling_eV": 3.54, "r²SCAN_gap_with_the_coupling_eV": 3.54, "valence_top_at": "near k = (−0.22, 0.11, 0.28)", "conduction_bottom_at": "zone-boundary point k = (0.5, 0.5, 0)", "valence_spin_splitting_meV": 0, "valence_spin_splitting_coefficient_α_eV_Å": 0, "conduction_spin_splitting_meV": 0, "conduction_spin_splitting_coefficient_α_eV_Å": 0}, "structure": {"cell": {"a": 5.611, "b": 6.834, "c": 7.135, "alpha": 93.02, "beta": 69.89, "gamma": 90.18}, "sites": [["V", "2i", 0.1715, 0.2067, 0.2226], ["Sb", "2i", 0.3907, 0.7528, 0.2549], ["O", "2i", 0.1451, 0.9641, 0.2601], ["O", "2i", 0.4543, 0.2215, 0.0411], ["F", "2i", 0.0306, 0.7488, 0.9042], ["F", "2i", 0.166, 0.5658, 0.2039], ["F", "2i", 0.2228, 0.7391, 0.5359], ["F", "2i", 0.2333, 0.3024, 0.4296], ["F", "2i", 0.3898, 0.0537, 0.7089], ["F", "2i", 0.3784, 0.4459, 0.7571]], "relaxed_in": "r²SCAN+rVV10", "starting_structure": "a calculated one from the Open Quantum Materials Database"}, "ground_state": {"method": "r²SCAN+rVV10", "program": "dft", "energy_above_hull_meV_per_atom": 0, "magnetic_order": "none"}, "notes_on_the_results": {"notes": ["Without the coupling, neither edge is a threefold level that lies clear of the other bands, so no split-off energy is given.", "The remaining notes are on the crystal's structure and ground state.", "The crystal's relaxation moved far from the starting structure."]}, "run_times": {"this_property": ["r²SCAN single point (20 atoms, 36 k-points): 14 s on 4 vCPUs (AMD EPYC).", "r²SCAN single point (20 atoms, 160 k-points): 22 s on 16 vCPUs (AMD EPYC).", "r²SCAN single point with band energies, 2 runs (20 atoms, 36 k-points): 8 s (bands at 67 k-points) and 14 s (bands at 156 k-points) on 16 vCPUs (AMD EPYC).", "r²SCAN+SOC single point with band energies (20 atoms, 36 k-points, with a search for the band edges over many further k-points): 18 s on 16 vCPUs (AMD EPYC).", "Together these used 17 vCPU-minutes."]}}